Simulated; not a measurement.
{"material": "A free film of polar orthorhombic (Pca2₁) ZrO2 with (011) faces, 8 layers of cations thick, at its crystal's own lattice, with 2 × (H2O taken up) on each face of the cell", "series": ["A free film of polar orthorhombic (Pca2₁) ZrO2 with (011) faces, 8 layers of cations thick, at its crystal's own lattice, with both faces ended alike. What changes is the ending.", "A free film of a compound in the phase polar orthorhombic (Pca2₁) with (011) faces, 8 layers of cations thick, at its crystal's own lattice, with 2 × (H2O taken up) on each face of the cell. What changes is the compound.", "A free film of ZrO2 with faces that come from the fluorite cube's {110}, 8 layers of cations thick, at its crystal's own lattice, with 2 × (H2O taken up) on each face of the cell. What changes is the phase and its face.", "A free film of polar orthorhombic (Pca2₁) ZrO2 with (011) faces, 8 layers of cations thick, at its crystal's own lattice, with n × (H2O taken up) on each face of the cell. What changes is the number n.", "A free film of polar orthorhombic (Pca2₁) ZrO2 with (011) faces, 8 layers of cations thick, at its crystal's own lattice, with 2 × (H2O taken up) on each face of the cell. What changes is what cancels the polarisation's bound charge."], "method": "Plane-wave PAW DFT in VASP 6.6.1, with static nuclei and a 600 eV cutoff, on a neutral periodic film of Zr16O36H8 with 14 Å of vacuum and a dipole correction. It was cut from the crystal's r²SCAN+rVV10 structure (indexed on a cell of 5.273, 5.062 and 5.085 Å at 90.0°, 90.0° and 90.0°), with a face of 5.273 × 7.175 Å at 90.0°. Energies are on a 2×1 k-mesh that is shifted off Γ. Levels are on a 2×2 one with Γ, which can miss a band's edge, and so are HSE06's energies, as differences from r²SCAN+rVV10's. One-shot HSE06 is HSE06's energy and levels on r²SCAN+rVV10's orbitals, without self-consistency. There is no vibrational energy, substrate or electrode. The learned potential PET-MAD, with an electrostatic term of ours, relaxed 1188 arrangements of a face on 1 cut of the crystal, with the inside held, and then 48 whole films. It also relaxed 1 start made from the forms that like films take at another thickness or strain, in a smaller cell or in a like compound. With steps from PET-MAD, r²SCAN+rVV10 relaxed 5 structures, and this is the lowest that keeps the phase. The others ended +0.02, +0.13, +0.14 and -0.43 eV from it. No larger cell was searched, and no other phase unless this film or a like one fell into it. Every atom was free, with no symmetry. The other functionals' values are single points on that structure and on its crystal's. By our own marks, a film keeps its phase if at most a twentieth of its middle layers' bonds break, as few are new, and as vectors they lie within 0.35 Å of the crystal's on average. A bond that moves by over 1.2 Å counts as broken.", "known_errors": ["r²SCAN+rVV10's adsorption energies of water, with no vibrations, against 10 heats measured on oxides' powders: 39% off on average (our mark is 25%), and 10 are too large in size; the changes between them are 59% off (mark 50%), and 26 of 33 go the right way. This missed our marks.", "r²SCAN+rVV10's adsorption energies of water and ammonia, with no vibrations, against 6 from thermal desorption off single faces of TiO2 and MgO: 24% off on average (our mark is 25%), and 5 are too large in size; the changes between them are 40% off (mark 50%), and 6 of 6 go the right way. This met our marks.", "r²SCAN+rVV10's surface energies with water, against 7 measured on powders: 62% off on average (our mark is 25%), and 0 are too large in size; the changes between them are 92% off (mark 50%), and 13 of 17 go the right way. This missed our marks.", "The crystals' ionisation energies in HSE06, one-shot or self-consistent, against 9 from photoemission on oxides and GaN: 7% off on average (our mark is 10%), and 3 are too large in size; the changes between them are 71% off (mark 50%), and 24 of 27 go the right way. This missed our marks.", "A search with twice the effort, from another seed, found a lower form, by over 0.02 J/m², in 3 of 34 films with an ending or moved ions that keep their phase. The largest gain was 0.09 J/m², or 8% of their mean surface energy.", "The records give the forms so found, but a film with no such start may have missed as much.", "With hydrogen on the faces, the levels depend on which of several nearly tied arrangements is lowest. In 33 of our first 94 watered films with several forms, those within 0.1 eV of each other differed by over 0.5 eV in the vacuum's step, and by up to 1.9 eV, or 30% of an ionisation energy.", "In PBEsol, Quantum ESPRESSO's energies for each area differ from VASP's by 1.1% on average, in 82 of our bare films.", "On average over the 319 of our bare ZrO2 films that had both, one-shot HSE06 differs from self-consistent HSE06 by 0.2% in the energy for each area, +0.05 eV (+0.6%) in the ionisation energy and +0.12 eV (+2.4%) in the gap."], "doubts": ["Some of these results are doubtful; see the notes after them."], "thickness_at_the_crystal's_density_nm": 1.43, "r²SCAN+rVV10_phase": "Of the 81 bonds that its middle has as cut, it has broken 0, and it has made 1 new. As vectors they lie 0.18 Å from the crystal's. The coordination there is 6.4. So it keeps its phase. It is only metastable, as another film that was found lies 0.43 eV a cell (27 meV per cation) lower in r²SCAN+rVV10, at the same lattice. Of the 81 bonds that that one's middle has as cut, it has broken 0, and it has made 8 new. As vectors they lie 0.47 Å from the crystal's. The coordination there is 6.4. So it has left its phase, as it was cut. Of the compound's crystals that we calculated, each turned and strained to fit, the nearest to its middle is tetragonal (P4₂/nmc), with the atoms a root-mean-square 0.11 Å off, and the next is cubic P-43m (the rhombohedral R3m phase before any strain), at 0.19 Å.", "energies": {"about": "The film's energy over that of its crystal and the gases, for the area of its two faces, so it's their mean. The cell takes up 4 H2O, as free molecules at 0 K.", "excess_energy_J_per_m2": {"r²SCAN+rVV10": 0.492, "r²SCAN": 0.354, "PBEsol": 0.283, "LDA": 0.22, "one-shot HSE06": 0.336, "spread_as_percent_of_the_main_value": 55}, "the_compound's_usual_phase": "monoclinic (P2₁/c)", "the_film's_energy_over_that_phase's_crystal_and_the_gases_meV_per_cation": {"r²SCAN+rVV10": 180.0, "r²SCAN": 154.3, "PBEsol": 135.9, "LDA": 105.1, "one-shot HSE06": 161.5}, "its_own_crystal's_part_of_that_meV_per_cation": {"r²SCAN+rVV10": 34.8, "r²SCAN": 50.0, "PBEsol": 52.3, "LDA": 40.1, "one-shot HSE06": 62.4}, "coverage": "5.29 × (H2O taken up) per nm²", "energy_of_the_change_from_the_bare_film_eV": {"for": "each (H2O taken up)", "r²SCAN+rVV10": -1.706, "r²SCAN": -1.578, "PBEsol": -1.523, "LDA": -1.868, "one-shot HSE06": -1.454, "methods_agree_on_the_sign": "yes"}}, "r²SCAN+rVV10_stress": {"about": "The film's stress beyond its crystal's, as the mean of its two faces. It's positive where a face would shrink, and x is along the cell's first axis.", "excess_stress_N_per_m": {"xx": -1.06, "yy": 0.54, "xy": 0.03}}, "r²SCAN+rVV10_polarisation": {"the_crystal's_bound_charge_by_formal_charges": "0.91 e on each face of the cell (39 μC/cm²), positive on the bottom", "cations'_mean_shift_against_the_anions_along_x_y_and_the_normal_A": {"in_the_crystal": [0.0, 0.205, -0.204], "in_the_film's_middle": [-0.003, 0.189, -0.06]}, "about_that_shift": "The film's is the crystal's, plus the mean change in each middle cation's offset from the centre of the 8 anions that are its nearest in the unstrained crystal.", "that_shift_in_the_middle_along_the_crystal's_as_percent_of_it": 61}, "levels_eV": {"the_top's_vacuum_over_the_bottom's": {"r²SCAN+rVV10": 2.05, "r²SCAN": 2.05, "PBEsol": 1.88, "LDA": 1.92}, "about_the_edges": "Against the vacuum beside each face. The film's own edges are its last filled and first empty levels, wherever in the film they lie. The crystal's edges are those of the bulk, placed by the mean potential at the middle layers' cations, so they leave out surface states and confinement.", "the_film's_own_edges": {"r²SCAN+rVV10": {"top": {"ionisation_energy": 6.39, "electron_affinity": 3.11}, "bottom": {"ionisation_energy": 4.34, "electron_affinity": 1.05}, "gap": 3.28}, "one-shot HSE06": {"top": {"ionisation_energy": 7.16, "electron_affinity": 2.73}, "bottom": {"ionisation_energy": 5.1, "electron_affinity": 0.67}, "gap": 4.43}}, "the_crystal's_edges": {"r²SCAN+rVV10": {"top": {"ionisation_energy": 6.92, "electron_affinity": 2.54}, "bottom": {"ionisation_energy": 4.87, "electron_affinity": 0.48}, "gap": 4.38}, "one-shot HSE06": {"top": {"ionisation_energy": 7.67, "electron_affinity": 2.06}, "bottom": {"ionisation_energy": 5.61, "electron_affinity": 0.01}, "gap": 5.61}}, "change_in_the_crystal's_ionisation_energy_from_the_bare_film_as_the_faces'_mean": {"r²SCAN+rVV10": -0.3, "one-shot HSE06": -0.3, "methods_agree_on_the_sign": "yes"}}, "r²SCAN+rVV10_structure": {"about": "Coordinations are Hoppe's effective ones, with their weighted bond lengths. An anion's charge is Bader's, with its hydrogens'. A face's anions are those down to 1.2 Å under its outer layer of cations.", "space_group_within_0.05_A": "P1", "its_cut_leaves_two_like_faces": false, "the_crystal": {"coordination": 6.8, "bond_A": 2.148, "bader_charge_e": 2.68, "anions": ["4 O on 3 cations at 2.12 Å, -1.33 e", "4 O on 4 cations at 2.19 Å, -1.35 e"]}, "layers_of_cations_from_the_top": {"coordination": [6.3, 6.4, 6.6, 6.3, 6.4, 6.3, 6.9, 6.2], "bond_A": [2.134, 2.136, 2.138, 2.129, 2.132, 2.126, 2.154, 2.123], "bader_charge_e": [2.68, 2.67, 2.68, 2.68, 2.68, 2.67, 2.68, 2.65]}, "spacings_between_them_A": [1.637, 1.895, 1.727, 1.866, 1.749, 1.96, 1.51], "their_changes_from_the_crystal's_percent": [-8.8, 5.7, -3.7, 4.0, -2.5, 9.3, -15.8], "each_face's_anions_and_any_foreign_ones_inside": {"top": ["1 O on 2 cations at 2.05 Å, -1.29 e", "2 O on 3 cations at 2.10 Å, -1.29 e", "1 OH on 1 cation at 2.06 Å, -0.68 e", "1 OH on 2 cations at 2.20 Å, -0.72 e", "1 OH2 on 1 cation at 2.28 Å, +0.03 e"], "bottom": ["3 O on 3 cations at 2.12 Å, -1.31 e", "1 OH on 1 cation at 2.09 Å, -0.71 e", "1 OH on 2 cations at 2.22 Å, -0.72 e", "1 OH2 on 1 cation at 2.30 Å, +0.01 e"]}, "cell_A": [[5.273, 0.0, 0.0], [0.0, 7.175, 0.0], [0.0, 0.0, 31.8]], "fractional_positions": {"H": "0.5116 0.1988 0.7796; 0.7759 0.6785 0.7676; 0.5959 0.5020 0.7630; 0.1637 0.9454 0.7161; 0.6074 0.6547 0.2780; 0.0115 0.6841 0.2361; 0.9111 0.4818 0.2219; 0.8886 0.9733 0.2204", "O": "0.6070 0.6428 0.7593; 0.5666 0.2820 0.7579; 0.3484 0.9647 0.7137; 0.2792 0.4970 0.6971; 0.8480 0.8983 0.6967; 0.7516 0.4563 0.6871; 0.1481 0.2145 0.6545; 0.2410 0.7533 0.6415; 0.6366 0.1476 0.6406; 0.7363 0.7106 0.6314; 0.3522 0.4697 0.5951; 0.8637 0.3987 0.5859; 0.2744 0.0009 0.5828; 0.7771 0.9647 0.5768; 0.1533 0.7207 0.5384; 0.6504 0.6581 0.5283; 0.2312 0.2497 0.5256; 0.7273 0.2154 0.5209; 0.3625 0.9683 0.4827; 0.8670 0.9116 0.4705; 0.2959 0.4998 0.4687; 0.7916 0.4669 0.4660; 0.1480 0.2205 0.4276; 0.6433 0.1576 0.4123; 0.2294 0.7500 0.4113; 0.7254 0.7164 0.4078; 0.8537 0.4122 0.3626; 0.3316 0.4692 0.3610; 0.2786 0.0107 0.3571; 0.7787 0.9634 0.3480; 0.1999 0.7351 0.3077; 0.6906 0.6326 0.3044; 0.2808 0.2392 0.2961; 0.7954 0.2331 0.2943; 0.9826 0.9022 0.2406; 0.0379 0.5435 0.2386", "Zr": "0.4710 0.2488 0.6955; 0.5446 0.7175 0.6905; 0.0324 0.4919 0.6446; 0.9639 0.9754 0.6385; 0.4716 0.7458 0.5834; 0.5300 0.2283 0.5805; 0.9800 0.4759 0.5278; 0.0308 0.9964 0.5275; 0.4843 0.2399 0.4694; 0.5384 0.7294 0.4685; 0.0330 0.4960 0.4172; 0.9730 0.9844 0.4107; 0.4755 0.7520 0.3574; 0.5542 0.2307 0.3472; 0.0482 0.4666 0.3089; 0.0451 0.0095 0.3008"}}, "notes_on_the_results": {"doubts": ["By formal charges, the crystal's polarisation and any moved ions leave over 11 μC/cm² on each face. So its energy and stress include those of the field and the changed polarisation throughout it, and aren't its faces' own.", "The bare film that its change counts from is only metastable, 0.37 J/m² over one that has left the phase, in r²SCAN+rVV10.", "No barrier towards the lower film was calculated, so this one may only rest on a shoulder on the way there."]}, "run_times": ["a crystal's r²SCAN+rVV10 relaxation in VASP, with steps from PET-MAD, 10 runs (12 to 24 atoms): 274 to 1,537 s each on 16 vCPUs (AMD EPYC, Intel Xeon).", "a search of the faces with the learned potential PET-MAD, 5 runs (48 to 60 atoms): 338 to 1,675 s each on 16 vCPUs (AMD EPYC, Intel Xeon).", "a film's r²SCAN+rVV10 relaxation in VASP, with steps from PET-MAD, 11 runs (48 to 60 atoms): 584 to 2,291 s each on 16 vCPUs (AMD EPYC, Intel Xeon).", "relaxations with the learned potential PET-MAD, 3 runs (48 to 60 atoms): 44 to 60 s each on 8 vCPUs (AMD EPYC, Intel Xeon).", "a film's single points in VASP, in r²SCAN+rVV10, r²SCAN, PBEsol and the LDA, with Bader's charges by critic2, 2 runs (48 to 60 atoms): 622 to 919 s each on 16 vCPUs (AMD EPYC, Intel Xeon).", "a film's one-shot HSE06 single point in VASP, after one in r²SCAN+rVV10, 2 runs (48 to 60 atoms): 748 to 1,305 s each on 16 vCPUs (AMD EPYC).", "a crystal's single points in VASP, in r²SCAN+rVV10, r²SCAN, PBEsol and the LDA, with Bader's charges by critic2 (12 atoms): 174 s on 8 vCPUs (AMD EPYC).", "a crystal's one-shot HSE06 single point in VASP, after one in r²SCAN+rVV10, 3 runs (12 atoms): 171 to 197 s each on 8 vCPUs (AMD EPYC).", "a crystal's single points in VASP, in r²SCAN+rVV10, r²SCAN, PBEsol and the LDA, with Bader's charges by critic2, 2 runs (12 atoms): 179 to 240 s each on 16 vCPUs (AMD EPYC).", "a film's HSE06 single point in VASP, after one in r²SCAN+rVV10 (48 atoms): 6,086 s on 32 vCPUs (AMD EPYC).", "a crystal's HSE06 single point in VASP, after one in r²SCAN+rVV10 (12 atoms): 850 s on 32 vCPUs (AMD EPYC).", "a crystal's r²SCAN+rVV10 relaxation in VASP, with steps from PET-MAD, 2 runs (12 atoms): 330 to 446 s each on 8 vCPUs (Intel Xeon).", "a molecule's r²SCAN+rVV10 relaxation in VASP, and its single points in the other functionals (3 atoms): 457 s on 16 vCPUs (AMD EPYC)."]}